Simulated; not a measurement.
{"formula": "CeCo3B2", "space_group": "P6/mmm", "property": "a calculation that gave no result", "of": "relaxed structure and ground state", "method": {"name": "r²SCAN", "program": "VASP 6.6.1", "in_general": "The crystal is relaxed with density functional theory in VASP, a plane-wave PAW code, using r²SCAN, a meta-GGA functional, with spin. DFT starts from a learned potential's guess (PET-MAD or PET-OMat) where that lies near the starting structure, and from the starting structure too where the guess goes far. A few collinear magnetic orders are tried wherever a moment survives, and the relaxation keeps the starting symmetry unless such an order lowers it. All this is at 0 K, for perfectly ordered crystals, without zero-point energy, spin–orbit coupling, a Hubbard U or long-range dispersion forces. VASP gives the energies, forces and stresses, and our own optimiser moves the atoms and the cell, with the stress corrected for the finite cutoff."}, "notes": ["Its times may leave out other runs that it had begun."], "structure": {"relaxed_in": null, "starting_structure": "a measured one from the Crystallography Open Database", "before_relaxation": {"space_group": "P6/mmm", "cell": {"a": 5.061, "c": 3.038}, "sites": [["Ce", "1a", 0, 0, 0], ["Co", "3g", 0.5, 0, 0.5], ["B", "2c", "1/3", "2/3", 0]]}}, "notes_on_the_results": {"notes": ["The electrons settled in another state when the bands were calculated."]}, "run_times": {"this_calculation": ["VASP, r²SCAN single point, 12 runs: from 2.0 min (6 atoms, 396 k-points, light settings) to 2.0 h (12 atoms, 6×6×6 k-mesh, spin-polarised, light settings) on 4 vCPUs, summing to 8.1 h.", "VASP, r²SCAN single point, 3 runs (spin-polarised): from 20 min to 44 min (both of those: 12 atoms, 216 k-points, light settings) on 16 vCPUs, summing to 97 min.", "The learned potential PET-OMat, finite-difference Hessian to precondition DFT's relaxation, 4 runs (6 atoms): 6 to 9 s each on 4 vCPUs, summing to 31 s.", "VASP, r²SCAN relaxation, 4 runs (6 atoms, spin-polarised): from 10 min (360 k-points, 2 steps) to 63 min (896 k-points, 2 steps) on 16 vCPUs, summing to 2.0 h.", "VASP, r²SCAN single point with band energies, 3 runs (6 atoms, 720 k-points, bands at 289 k-points, spin-polarised): 42 to 47 min each on 16 vCPUs, summing to 2.3 h.", "Together these used 127 vCPU-hours."]}}